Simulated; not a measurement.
{"formula": "CsTlZn2Cl8", "space_group": "R-3", "property": "orbital make-up of the electronic states", "method": {"name": "r²SCAN+rVV10, with Löwdin's projections of the states", "program": "our DFT code", "known_error": "In our tests on 61 crystals, our DFT code and VASP agreed within 0.05 eV on a centre and 1 point on a share nine times in ten, but another choice of orbitals often changes a share by 10 to 60% of itself, and typically moves a centre by 0.1 eV, or by 0.3 for an early metal's d and 0.7 for a metal's p."}, "notes": ["Our DFT code projects the states on free atoms' orbitals, made orthogonal by Löwdin's method, and our own script averages over energy, so counts and shares are approximate.", "A shell's centre is the mean energy of the middle 80% of its filled states, over all its element's atoms, and its marks are the means around their 10% and 90% points. Its count includes its share of the bonds, so a formally empty shell has one too.", "In our tests against measurement (in arXiv:1505.05245 and arXiv:2007.11150), r²SCAN put the d states of Zn and Cd 1.6 to 3.2 eV too high.", "Energies are from the valence-band top, and states are counted down to −17 eV. A shell may have gaps between its marks, so its centre is a mean and needn't be a level. Weight in a distant band can pull a mark far out, and the centre too.", "The shares of the highest filled and the lowest empty state are means over any states that are degenerate with them. Those within 0.3 eV can differ, since a flatter band nearby can outweigh that state.", "The rest of the states lies in shells that aren't named, such as most elements' outer s, or in no orbital, as between the atoms. Most metals' empty p shells aren't projected on, so their neighbours' counts and shares take in part of that weight.", "The empty d shell of Cs isn't projected on, so the other atoms' shares take in part of that weight.", "These states are calculated without spin–orbit coupling, which would split Cs 5p and Tl 6p.", "The remaining notes are on the crystal's structure and ground state.", "The gap of a halide in r²SCAN+rVV10 is typically 25 to 35% too narrow, by our tests."], "caution": "The crystal's structure or ground state is in some doubt; see the notes after the results.", "values": {"filled_shells": {"Cs 5p": {"electrons_per_atom": 6.0, "centre_eV": -6.01, "lower_mark_eV": -6.1, "upper_mark_eV": -5.6}, "Tl 6s": {"electrons_per_atom": 1.0, "centre_eV": -6.63, "lower_mark_eV": -13.3, "upper_mark_eV": -4.2}, "Tl 6p": {"electrons_per_atom": 1.3, "centre_eV": null, "lower_mark_eV": null, "upper_mark_eV": -2.3}, "Zn 3d": {"electrons_per_atom": 10.0, "centre_eV": -5.34, "lower_mark_eV": -5.6, "upper_mark_eV": -4.1}, "Cl 3p": {"electrons_per_atom": 5.6, "centre_eV": -1.82, "lower_mark_eV": -4.3, "upper_mark_eV": -0.5}}, "shares_within_0.3_eV_of_the_valence_band_top_percent": {"Cl 3p": 96, "Zn 3d": 2, "the rest": 2}, "shares_within_0.3_eV_of_the_conduction_band_bottom_percent": {"Cl 3p": 48, "Tl 6s": 44, "Zn 3d": 1, "the rest": 8}, "shares_of_the_highest_filled_state_percent": {"Cl 3p": 97, "Zn 3d": 2, "the rest": 1}, "shares_of_the_lowest_empty_state_percent": {"Cl 3p": 43, "Tl 6s": 41, "Zn 3d": 1, "the rest": 16}}, "structure": {"cell": {"a": 6.324, "c": 27.596}, "sites": [["Cs", "3a", 0, 0, 0], ["Tl", "3b", 0, 0, 0.5], ["Zn", "6c", 0, 0, 0.2492], ["Cl", "6c", 0, 0, 0.3284], ["Cl", "18f", 0.0104, 0.3472, 0.7788]], "relaxed_in": "r²SCAN+rVV10", "starting_structure": "a calculated one from the Alexandria database"}, "ground_state": {"method": "r²SCAN+rVV10", "program": "our DFT code", "energy_above_hull_meV_per_atom": 26, "magnetic_order": "none"}, "notes_on_the_results": {"notes": ["Part of Tl 6p lies far down, among the s bands, which pull its lower mark down to −14.7 eV, and can pull its centre too, which comes out at −7.79 eV, so neither is given as a value.", "The highest energy at which Cs 5p holds most of the states is −5.90 eV, and the next band begins 0.30 eV above that.", "The remaining notes are on the crystal's structure and ground state.", "The crystal's relaxation moved far from the starting structure."]}, "run_times": {"this_property": ["Our DFT code, r²SCAN+rVV10 single point with density of states (12 atoms, 5×5×5 k-mesh, 11×11×11 k-mesh for the density of states): 47 s on 16 vCPUs (Intel Xeon)."]}}